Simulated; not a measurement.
{"formula": "Zr4PS5", "space_group": "C2/m", "property": "electric field gradients and quadrupole couplings", "method": {"name": "r²SCAN", "program": "dft", "known_error": "In our tests on 74 crystals, 83 quadrupole couplings of various elements lay typically 10% from the measured ones, and within 25% four times in five, though small ones can be far off."}, "notes": ["The gradients are for atoms at rest. Vzz is the tensor's principal value of largest size. A coupling is the size of eQVzz/h, for the isotope's tabulated quadrupole moment Q (Stone, IAEA, INDC(NDS)-0833, 2021). A site's number counts its element's sites in the structure's order."], "caution": "Some of these results are doubtful; see the notes after them.", "structure": {"cell": {"a": 15.963, "b": 3.687, "c": 7.369, "beta": 102.45}, "sites": [["Zr", "4i", 0.1653, 0, 0.0869], ["Zr", "4i", 0.499, 0, 0.7563], ["P", "2a", 0, 0, 0], ["S", "2c", 0, 0, 0.5], ["S", "4i", 0.3313, 0, 0.1687], ["S", "4i", 0.3348, 0, 0.6742]], "relaxed_in": "r²SCAN", "starting_structure": "a calculated one from the Alexandria database"}, "values": {"sites": {"Zr1": {"Vzz_1e21_V_per_m2": 1.6, "asymmetry": 0.18, "isotope": "91Zr", "quadrupole_coupling_size_MHz": 6.82, "highest_NQR_line_MHz": 2.03}, "Zr2": {"Vzz_1e21_V_per_m2": -1.48, "asymmetry": 0.24, "isotope": "91Zr", "quadrupole_coupling_size_MHz": 6.3, "highest_NQR_line_MHz": 1.87}, "P": {"Vzz_1e21_V_per_m2": 0.29, "asymmetry": 0.32}, "S1": {"Vzz_1e21_V_per_m2": -6.31, "asymmetry": 0.02, "Vzz_axis": "at 89° to its shortest bond (to Zr)", "isotope": "33S", "quadrupole_coupling_size_MHz": 10.6, "highest_NQR_line_MHz": 5.3}, "S2": {"Vzz_1e21_V_per_m2": 1.03, "asymmetry": 0.95, "Vzz_axis": "towards a neighbouring Zr", "isotope": "33S", "quadrupole_coupling_size_MHz": 1.73, "highest_NQR_line_MHz": 0.988}, "S3": {"Vzz_1e21_V_per_m2": 0.51, "asymmetry": 0.32, "Vzz_axis": "at 53° to its shortest bond (to Zr)", "isotope": "33S", "quadrupole_coupling_size_MHz": 0.854, "highest_NQR_line_MHz": 0.435}}}, "ground_state": {"method": "r²SCAN", "program": "dft", "energy_above_hull_meV_per_atom": 25, "magnetic_order": "none"}, "notes_on_the_results": {"notes": ["By Löwdin's projections, S1's p orbital along the axis of Vzz holds 1.69 electrons, and the two across it 1.53 each on average; S2's p orbital along the axis of Vzz holds 1.54 electrons, and the two across it 1.57 each on average; S3's p orbital along the axis of Vzz holds 1.52 electrons, and the two across it 1.54 each on average. These counts move charge from anions to cations, so they compare only between sites with like neighbours, and to about 0.03 electron. In our tests an imbalance of under 0.2 electron followed the gradient poorly.", "At Zr1, Zr2 and P, a coarser mesh of k-points may change the gradient by up to a quarter, or by 0.04 × 10²¹ V/m² where it is small.", "Where the asymmetry is near 1, Vzz's sign and axis say little."]}, "run_times": {"this_property": ["r²SCAN single point with electric field gradients, 2 runs (10 atoms): 15 s (972 k-points) and 30 s (2,304 k-points) on 16 vCPUs.", "r²SCAN single point (10 atoms, 450 k-points): 13 s on 16 vCPUs (AMD EPYC).", "Together these used 15 vCPU-minutes."]}}